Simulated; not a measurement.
{"formula": "CuMg30AlO32", "space_group": "P4/mmm", "property": "orbital make-up of the electronic states", "method": {"name": "r²SCAN, with Löwdin's projections of the states", "program": "our DFT code", "known_error": "In our tests on 61 crystals, our DFT code and VASP agreed within 0.05 eV on a centre and 1 point on a share nine times in ten, but another choice of orbitals often changes a share by 10 to 60% of itself, and typically moves a centre by 0.1 eV, or by 0.3 for an early metal's d and 0.7 for a metal's p."}, "notes": ["Our DFT code projects the states on free atoms' orbitals, made orthogonal by Löwdin's method, and our own script averages over energy, so counts and shares are approximate.", "A shell's centre is the mean energy of the middle 80% of its filled states, over all its element's atoms, and its marks are the means around their 10% and 90% points. Its count includes its share of the bonds, so a formally empty shell has one too.", "What a shell has below the lowest energy that is counted, as in the 2s bands of N, O and F, is left out, so its count can be short.", "Energies are from the valence-band top, and states are counted down to −12 eV. A shell may have gaps between its marks, so its centre is a mean and needn't be a level. Weight in a distant band can pull a mark far out, and the centre too.", "The shares of the highest filled and the lowest empty state are means over any states that are degenerate with them. Those within 0.3 eV can differ, since a flatter band nearby can outweigh that state.", "The remaining notes are on the crystal's structure and ground state.", "r²SCAN binds monovalent Cu in oxides too weakly against divalent Cu and the metal, by about 0.1 eV for each Cu atom in our test against measurement. So it makes Cu₂O unstable against CuO and Cu, though the real one is stable.", "r²SCAN puts Cu's and Ag's filled d levels too high, so such a compound's gap is typically 0.8 to 1.5 eV too narrow, and can close."], "caution": "Some of these results are doubtful; see the notes after them.", "structure": {"cell": {"a": 8.395, "c": 8.43}, "sites": [["Cu", "1a", 0, 0, 0], ["Mg", "1c", 0.5, 0.5, 0], ["Mg", "1d", 0.5, 0.5, 0.5], ["Mg", "2e", 0, 0.5, 0.5], ["Mg", "2f", 0, 0.5, 0], ["Mg", "4j", 0.2481, 0.2481, 0], ["Mg", "4k", 0.2501, 0.2501, 0.5], ["Mg", "8s", 0.2481, 0, 0.2468], ["Mg", "8t", 0.2496, 0.5, 0.2489], ["Al", "1b", 0, 0, 0.5], ["O", "2g", 0, 0, 0.2806], ["O", "2h", 0.5, 0.5, 0.2514], ["O", "4i", 0, 0.5, 0.2539], ["O", "4l", 0.2594, 0, 0], ["O", "4m", 0.2391, 0, 0.5], ["O", "4n", 0.251, 0.5, 0], ["O", "4o", 0.2485, 0.5, 0.5], ["O", "8r", 0.2494, 0.2494, 0.2504]], "relaxed_in": "r²SCAN", "starting_structure": "a calculated one from the Materials Project"}, "values": {"filled_shells": {"Cu 3d": {"electrons_per_atom": 9.9, "centre_eV": -0.91, "lower_mark_eV": -2.9, "upper_mark_eV": -0.1}, "Al 3p": {"electrons_per_atom": 0.7, "centre_eV": -7.17, "lower_mark_eV": -7.8, "upper_mark_eV": -5.4}, "O 2p": {"electrons_per_atom": 5.5, "centre_eV": -5.38, "lower_mark_eV": -7.4, "upper_mark_eV": -4.1}}, "shares_within_0.3_eV_of_the_valence_band_top_percent": {"Cu 3d": 81, "O 2p": 16, "the rest": 3}, "shares_within_0.3_eV_of_the_conduction_band_bottom_percent": {"O 2p": 4, "Cu 3d": 1, "the rest": 95}, "shares_of_the_highest_filled_state_percent": {"Cu 3d": 81, "O 2p": 17, "the rest": 2}, "shares_of_the_lowest_empty_state_percent": {"O 2p": 1, "Cu 3d": 1, "the rest": 98}}, "ground_state": {"method": "r²SCAN", "program": "our DFT code", "energy_above_hull_meV_per_atom": 25, "magnetic_order": "none"}, "notes_on_the_results": {"notes": ["The rest of the states lies in shells that aren't named, such as most elements' outer s, or in no orbital, as between the atoms. At the conduction-band bottom it is so large that the named shells are a poor description. Most metals' empty p shells aren't projected on, so their neighbours' counts and shares take in part of that weight.", "The remaining notes are on the crystal's structure and ground state.", "Learned potentials relaxed some other structures of this formula and put them higher, and DFT didn't calculate them, so one may still be lower."]}, "run_times": {"this_property": ["Our DFT code, r²SCAN single point with density of states (64 atoms, 3×3×3 k-mesh, 7×7×7 k-mesh for the density of states): 69 s on 16 vCPUs (AMD EPYC)."]}}